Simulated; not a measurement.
{"formula": "Li2AcPO", "space_group": "Cmcm", "property": "effective masses", "method": {"name": "r²SCAN without spin–orbit coupling or phonons, as the bare bands' conductivity masses, averaged over each edge's carriers at 300 K", "program": "The DFT code and BoltzTraP2 26.3.1", "known_error": "In our tests against HSE06 with spin–orbit coupling, r²SCAN's mean masses were 8% off for the electrons of 12 semiconductors and 13% off for the holes of nine, which were mostly too light."}, "notes": ["A carrier's mass is the harmonic mean over directions.", "The distance to the next band is the least at one k-point, among the states within 0.1 eV of the edge.", "Coordinates of k are in the reciprocal axes of the conventional cell."], "values": {"electron_mass_mₑ": 0.54, "electron_masses_by_direction_mₑ": {"along a": 0.39, "along c": 0.41, "along b": 2.0}, "electron_density_of_states_mass_mₑ": 0.66, "effective_density_of_conduction_states_at_300_K_per_cm3": 1.3e+19, "conduction_bottom_at": "zone-boundary point k = (0, 1, 0)", "distance_to_the_next_conduction_band_eV": 2.05, "hole_mass_mₑ": 0.56, "hole_masses_by_direction_mₑ": {"along a": 0.25, "along c": 1.1, "along b": 3.2}, "hole_density_of_states_mass_mₑ": 0.91, "effective_density_of_valence_states_at_300_K_per_cm3": 2.2e+19, "valence_top_at": "zone-boundary point k = (0, 1, 0)", "distance_to_the_next_valence_band_eV": 0.24}, "structure": {"cell": {"a": 3.916, "b": 11.324, "c": 7.237}, "sites": [["Li", "8f", 0, 0.1661, 0.0625], ["Ac", "4c", 0, 0.4482, 0.25], ["P", "4c", 0, 0.7261, 0.25], ["O", "4a", 0, 0, 0]], "relaxed_in": "r²SCAN", "starting_structure": "a calculated one from the Alexandria database"}, "ground_state": {"method": "r²SCAN", "program": "dft", "energy_above_hull_meV_per_atom": 22, "magnetic_order": "none"}, "notes_on_the_results": {"notes": ["The remaining notes are on the crystal's structure and ground state.", "At its size, the gap in r²SCAN is typically 20 to 40% too narrow, by our tests, and can be under half the real one."]}, "run_times": {"this_property": ["r²SCAN single point with band energies (10 atoms, 144 k-points, bands at 68 k-points): 10 s on 4 vCPUs (AMD EPYC).", "r²SCAN single point with band energies, 5 runs (10 atoms, 144 k-points): from 4 s (bands at 126 k-points) to 19 s (bands at 248 k-points) on 16 vCPUs, summing to 61 s.", "BoltzTraP2, band interpolation and Boltzmann transport (10 atoms, 3 bands, 670 irreducible k-points): 28 s on 4 vCPUs (AMD EPYC).", "Together these used 19 vCPU-minutes."]}}